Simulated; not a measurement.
{"formula": "AgMg2InTe4", "space_group": "I-42m", "property": "point defect", "of": {"defect": "Ag vacancy"}, "method": {"name": "HSE06 supercell at one k-point, with the atoms held where r²SCAN+rVV10 left them after a search in PBEsol, and corrected for its size", "program": "VASP 6.6.1, with our DFT code for the band gap and the permittivities, and pydefect 0.10.1 for the correction", "known_error": "This sort of defect wasn't checked systematically, but donors' levels deeper than 0.1 eV were 0.3 eV from measured ones on average, and anion vacancies' 0.5 eV; it binds localised holes less deeply than our study in r²SCAN, by up to 2 eV in the widest gaps."}, "notes": ["Charges from +1 to −1 were calculated, in a supercell of 48 atoms whose images lie 12.1 Å apart. There, at one mean-value k-point, away from Γ, VASP relaxed eight defect structures with PBEsol, and then, with r²SCAN+rVV10, the best at each charge that the defect held. A relaxation stops, often at its first step in the second functional, once it is predicted to gain under 4 meV more in the first or 8 meV in the second, and that gain is counted. One that runs out of steps may have up to 50 meV left. The size correction (after Kumagai and Oba) uses a static permittivity of 8.8 to 9.1 by axis.", "A shallow level's depth isn't the hybrid's own, since the model takes its mass and permittivity from the study in r²SCAN.", "The remaining notes are on the crystal's structure and ground state.", "r²SCAN+rVV10 puts Cu's and Ag's filled d levels too high, so such a compound's gap is typically 0.6 to 1.1 eV too narrow, and can close.", "With spin–orbit coupling a gap in r²SCAN+rVV10 is usually too narrow, so it needn't be nearer the real one than the gap without."], "structure": {"cell": {"a": 6.484, "c": 12.718}, "sites": [["Ag", "2a", 0, 0, 0], ["Mg", "4d", 0, 0.5, 0.25], ["In", "2b", 0, 0, 0.5], ["Te", "8i", 0.2496, 0.2496, 0.1259]], "relaxed_in": "r²SCAN+rVV10", "starting_structure": "a calculated one from the Alexandria database"}, "values": {"host_band_gap_eV": 2.06, "stable_charges": [0, -1], "further_charges_may_be_stable": true, "transition_levels": [{"charges": "0/-1", "above_valence_band_eV": 0.15, "below_conduction_band_eV": 1.91, "kind": "shallow acceptor"}]}, "ground_state": {"method": "r²SCAN+rVV10", "program": "our DFT code", "energy_above_hull_meV_per_atom": 9, "magnetic_order": "none"}, "notes_on_the_results": {"notes": ["VASP then ran HSE06 on two of the defect's structures and on the perfect cell, with the atoms held. Those are the states that were stable in r²SCAN or might become so, and the hybrid hasn't tested any other charge. The valence-band top is the perfect cell's highest level, moved by r²SCAN's step from its k-point to the true top, and the gap of 2.1 eV is HSE06's by our DFT code. These values leave out spin–orbit coupling, which narrows the ground state's gap by 0.22 eV.", "As the Fermi level rises through the gap, the defect's charge goes from 0 to −1. (0/−1) is shallow: no deeper state of its hole was found, and a hydrogen-like model with a calculated band mass of 0.87 free-electron masses binds it by roughly 0.15 eV. No positive state was found to be stable in the gap (but no starting structure put a second hole into the first one's distortion).", "Counting from the valence-band top, the study from r²SCAN+rVV10's energies, in the same gap, has (0/−1) at 0.23 eV. That study's energy at a charge of 0 isn't plain r²SCAN's, whose self-interaction tends to spread a carrier. The trapped hole's energy is taken from its orbital, as calculated in the same structure without that carrier.", "At a charge of −1, its 4 nearest Te (at first 2.79 Å away) move about 0.2 Å inwards."]}, "run_times": {"this_property": ["Our DFT code, r²SCAN single point, 2 runs (8 atoms): 8 s (32 k-points) and 9 s (147 k-points) on 4 vCPUs.", "Our DFT code, r²SCAN single point with band energies, 3 runs (8 atoms): from 5 s (32 k-points, bands at 3 k-points) to 9 s (32 k-points, bands at 39 k-points) on 4 vCPUs, summing to 22 s.", "Our DFT code, HSE06 single point with band energies (8 atoms, 32 k-points, bands at 1 k-point): 38 s on 16 vCPUs (AMD EPYC).", "Our DFT code, r²SCAN DFPT Γ-point phonons, permittivity and Born charges with their ground state (8 atoms, 75 k-points, 7×7×7 k-mesh for the density and further k-points of its own for the field's response): 67 s on 16 vCPUs (AMD EPYC).", "pydefect, finite-size charge corrections, 11 runs: 1 to 3 s each on 4 vCPUs, summing to 23 s.", "Its runs, timed or not, include those on the perfect crystal, and the semilocal search for the defect's structures."]}}